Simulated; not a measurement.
{"formula": "C8H12O5", "space_group": "P-1", "property": "electric field gradients and quadrupole couplings", "method": {"name": "r²SCAN+rVV10", "program": "dft", "known_error": "In our tests on 74 crystals, 83 quadrupole couplings of various elements lay typically 10% from the measured ones, and within 25% four times in five, though small ones can be far off."}, "notes": ["The gradients are for atoms at rest. Vzz is the tensor's principal value of largest size. A coupling is the size of eQVzz/h, for the isotope's tabulated quadrupole moment Q (Stone, IAEA, INDC(NDS)-0833, 2021). A site's number counts its element's sites in the structure's order.", "Our tests had no ²H. Where water or a CH₃, NH₃ or NH₄ group turns, a measured coupling is an average, and can be far smaller.", "The remaining notes are on the crystal's structure and ground state.", "In a crystal of molecules, the gap in r²SCAN+rVV10 was typically 35 to 45% narrower than by G₀W₀ in our tests."], "caution": "Some of these results are doubtful; see the notes after them.", "structure": {"cell": {"a": 5.763, "b": 5.849, "c": 14.39, "alpha": 91.41, "beta": 98.76, "gamma": 118.45}, "sites": [["C", "2i", 0.0158, 0.0394, 0.1603], ["C", "2i", 0.0904, 0.8555, 0.1616], ["C", "2i", 0.1522, 0.2813, 0.229], ["C", "2i", 0.2047, 0.9791, 0.9126], ["C", "2i", 0.2056, 0.437, 0.6257], ["C", "2i", 0.3395, 0.1078, 0.5741], ["C", "2i", 0.4033, 0.4902, 0.1985], ["C", "2i", 0.4154, 0.3485, 0.6393], ["H", "2i", 0.0147, 0.3171, 0.8896], ["H", "2i", 0.0145, 0.3569, 0.2364], ["H", "2i", 0.0188, 0.2843, 0.6424], ["H", "2i", 0.1704, 0.4711, 0.552], ["H", "2i", 0.1518, 0.9492, 0.588], ["H", "2i", 0.2541, 0.8722, 0.2149], ["H", "2i", 0.2701, 0.6182, 0.6699], ["H", "2i", 0.312, 0.1461, 0.5007], ["H", "2i", 0.351, 0.5544, 0.1318], ["H", "2i", 0.4763, 0.1862, 0.018], ["H", "2i", 0.4654, 0.592, 0.812], ["H", "2i", 0.496, 0.0521, 0.588], ["O", "2i", 0.233, 0.2182, 0.3195], ["O", "2i", 0.2697, 0.8058, 0.9147], ["O", "2i", 0.3242, 0.1897, 0.9741], ["O", "2i", 0.3355, 0.4585, 0.3829], ["O", "2i", 0.4641, 0.2869, 0.7332]], "relaxed_in": "r²SCAN+rVV10", "starting_structure": "a measured one from the Crystallography Open Database"}, "values": {"sites": {"C1": {"Vzz_1e21_V_per_m2": -2.01, "asymmetry": 0.89}, "C2": {"Vzz_1e21_V_per_m2": 4.28, "asymmetry": 0.1}, "C3": {"Vzz_1e21_V_per_m2": 3.67, "asymmetry": 0.25}, "C4": {"Vzz_1e21_V_per_m2": 3.74, "asymmetry": 0.83}, "C5": {"Vzz_1e21_V_per_m2": 0.77, "asymmetry": 0.12}, "C6": {"Vzz_1e21_V_per_m2": 1.05, "asymmetry": 0.12}, "C7": {"Vzz_1e21_V_per_m2": 3.55, "asymmetry": 0.31}, "C8": {"Vzz_1e21_V_per_m2": -4.0, "asymmetry": 0.75}, "H1": {"Vzz_1e21_V_per_m2": 2.83, "asymmetry": 0.02, "isotope": "2H", "quadrupole_coupling_size_MHz": 0.196, "highest_NQR_line_MHz": 0.148}, "H2": {"Vzz_1e21_V_per_m2": 2.63, "asymmetry": 0.04, "isotope": "2H", "quadrupole_coupling_size_MHz": 0.182, "highest_NQR_line_MHz": 0.138}, "H3": {"Vzz_1e21_V_per_m2": 2.81, "asymmetry": 0.02, "isotope": "2H", "quadrupole_coupling_size_MHz": 0.194, "highest_NQR_line_MHz": 0.146}, "H4": {"Vzz_1e21_V_per_m2": 2.79, "asymmetry": 0.03, "isotope": "2H", "quadrupole_coupling_size_MHz": 0.193, "highest_NQR_line_MHz": 0.146}, "H5": {"Vzz_1e21_V_per_m2": 2.77, "asymmetry": 0.03, "isotope": "2H", "quadrupole_coupling_size_MHz": 0.192, "highest_NQR_line_MHz": 0.145}, "H6": {"Vzz_1e21_V_per_m2": 2.72, "asymmetry": 0.03, "isotope": "2H", "quadrupole_coupling_size_MHz": 0.188, "highest_NQR_line_MHz": 0.143}, "H7": {"Vzz_1e21_V_per_m2": 2.85, "asymmetry": 0.03, "isotope": "2H", "quadrupole_coupling_size_MHz": 0.197, "highest_NQR_line_MHz": 0.149}, "H8": {"Vzz_1e21_V_per_m2": 2.79, "asymmetry": 0.03, "isotope": "2H", "quadrupole_coupling_size_MHz": 0.193, "highest_NQR_line_MHz": 0.146}, "H9": {"Vzz_1e21_V_per_m2": 2.73, "asymmetry": 0.08, "isotope": "2H", "quadrupole_coupling_size_MHz": 0.188, "highest_NQR_line_MHz": 0.145}, "H10": {"Vzz_1e21_V_per_m2": 2.43, "asymmetry": 0.15, "isotope": "2H", "quadrupole_coupling_size_MHz": 0.168, "highest_NQR_line_MHz": 0.132}, "H11": {"Vzz_1e21_V_per_m2": 2.58, "asymmetry": 0.06, "isotope": "2H", "quadrupole_coupling_size_MHz": 0.179, "highest_NQR_line_MHz": 0.137}, "H12": {"Vzz_1e21_V_per_m2": 2.81, "asymmetry": 0.03, "isotope": "2H", "quadrupole_coupling_size_MHz": 0.194, "highest_NQR_line_MHz": 0.147}, "O1": {"Vzz_1e21_V_per_m2": -27.6, "asymmetry": 0.9, "Vzz_axis": "at 90° to its shortest bond (to C)", "isotope": "17O", "quadrupole_coupling_size_MHz": 17.1, "highest_NQR_line_MHz": 4.6}, "O2": {"Vzz_1e21_V_per_m2": -13.7, "asymmetry": 0.32, "Vzz_axis": "at 87° to its shortest bond (to C)", "isotope": "17O", "quadrupole_coupling_size_MHz": 8.45, "highest_NQR_line_MHz": 2.49}, "O3": {"Vzz_1e21_V_per_m2": 12.7, "asymmetry": 0.24, "Vzz_axis": "at 46° to the line to its nearest atom, an H", "isotope": "17O", "quadrupole_coupling_size_MHz": 7.83, "highest_NQR_line_MHz": 2.32}, "O4": {"Vzz_1e21_V_per_m2": 27.5, "asymmetry": 0.96, "Vzz_axis": "towards a neighbouring O", "isotope": "17O", "quadrupole_coupling_size_MHz": 17.0, "highest_NQR_line_MHz": 4.53}, "O5": {"Vzz_1e21_V_per_m2": -18.2, "asymmetry": 0.92, "Vzz_axis": "at 90° to its shortest bond (to C)", "isotope": "17O", "quadrupole_coupling_size_MHz": 11.3, "highest_NQR_line_MHz": 3.03}}}, "ground_state": {"method": "r²SCAN+rVV10", "program": "dft", "energy_above_hull_meV_per_atom": 312, "magnetic_order": "none"}, "notes_on_the_results": {"notes": ["By Löwdin's projections, O1's p orbital along the axis of Vzz holds 1.93 electrons, and the two across it 1.27 each on average; O4's p orbital along the axis of Vzz holds 1.02 electrons, and the two across it 1.73 each on average; O5's p orbital along the axis of Vzz holds 1.88 electrons, and the two across it 1.43 each on average. These counts move charge from anions to cations, so they compare only between sites with like neighbours, and to about 0.03 electron. In our tests such counts followed large changes of a gradient, but not always those of about 10%.", "Where the asymmetry is near 1, Vzz's sign and axis say little.", "The remaining notes are on the crystal's structure and ground state.", "Its volume ends 6% smaller than in the measured structure from which it began. The calculation leaves out thermal and zero-point expansion."]}, "run_times": {"this_property": ["r²SCAN+rVV10 single point with electric field gradients (50 atoms, 112 k-points): 14 s on 16 vCPUs (AMD EPYC).", "r²SCAN+rVV10 single point (50 atoms, 112 k-points): 25 s on 16 vCPUs (AMD EPYC).", "Together these used 10 vCPU-minutes."]}}